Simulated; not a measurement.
{"formula": "AuGaTe2", "space_group": "Ibam", "property": "surface energy and work function", "of": {"face": "(0 1 0)", "termination": "Te, with AuGa at 1.47 Å beneath it as cut"}, "method": {"name": "r²SCAN+rVV10 on a slab", "program": "dft", "known_error": "In our r²SCAN tests, work functions were 0.2 eV too low on average and up to 0.7 (37 faces of 16 crystals), and five elements' mean surface energies within 21% of measurement; compounds' are untested."}, "notes": ["The surface stress is rough: in our test on one face of a metal, it went from 0.8 to 1.9 N/m with the mesh and the thickness.", "Layers, chains or molecules can stay where the learned potential left them, with forces under the limit, so the outer atoms' moves are unsure.", "The cut breaks only long contacts, 8.4 Au–Te (3.64 Å) per nm², for the two new faces together.", "The slab is bare and stoichiometric. A learned potential (PET-OMat) chose its cut and starting positions, from which r²SCAN+rVV10 relaxed it. A reconstruction may have been missed, and no other thickness was tried.", "The values leave out spin–orbit coupling."], "caution": "Some of these results are doubtful; see the notes after them.", "values": {"surface_energy_J_per_m2": 0.2, "work_function_eV": null, "tensile_surface_stress_averaged_over_directions_N_per_m": 0.3, "outer_atoms_move_out_from_slab_middle_A": {"Te": 0.0}}, "structure": {"cell": {"a": 7.193, "b": 9.606, "c": 6.633}, "sites": [["Au", "4c", 0, 0, 0], ["Ga", "4b", 0.5, 0, 0.25], ["Te", "8j", 0.2017, 0.347, 0]], "relaxed_in": "r²SCAN+rVV10", "starting_structure": "a guess, made by putting other elements into another crystal's structure, and relaxing or resizing it with learned potentials", "slab": {"atoms": 24, "thickness_A": 14.4, "surface_cell": {"a": 6.63, "b": 7.19, "gamma": 90.0}}}, "ground_state": {"method": "r²SCAN+rVV10", "program": "dft", "energy_above_hull_meV_per_atom": 3, "magnetic_order": "none"}, "notes_on_the_results": {"notes": ["The crystal has next to no gap, but the slab has one of 0.49 eV, and its Fermi level is taken at the middle of that. So its levels are unreliable, and aren't given as values.", "The remaining notes are on the crystal's structure and ground state.", "The ground state's bands, in r²SCAN+rVV10, touch or overlap only slightly, and that functional can close a real gap."]}, "run_times": {"this_property": ["The learned potential PET-OMat, first guess at the structure, which DFT may not use (8 atoms): 6 s on 4 vCPUs (AMD EPYC).", "The learned potential PET-OMat, screening and relaxations of candidate slabs (at most 112 atoms, 14 faces): 6.7 min on 16 vCPUs (AMD EPYC).", "r²SCAN+rVV10 relaxation in a fixed cell (24 atoms, 36 k-points, cell with vacuum, 5 steps): 64 s on 16 vCPUs (Intel Xeon).", "r²SCAN+rVV10 single point, 2 runs: 37 s (8 atoms, 1,008 k-points) and 50 s (24 atoms, 72 k-points, cell with vacuum) on 16 vCPUs (Intel Xeon).", "r²SCAN+rVV10 single point with band energies (24 atoms, 72 k-points, bands at 16 k-points, cell with vacuum): 78 s on 16 vCPUs (Intel Xeon).", "Together these used 2.8 vCPU-hours."]}}